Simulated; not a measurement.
{"formula": "Na2SrMg(PO4)2", "space_group": "P2_1/c", "property": "relaxed structure and formation energy", "method": {"name": "r²SCAN", "program": "dft", "known_error": "On oxides and halides in our tests, it missed measured formation enthalpies by 0.07 eV per atom and volumes by 1% on average. Its competing phases and elements may have used any of our builds. Put on one zero, their energies agreed within 0.13 meV per atom in nine of ten, but about one magnetic run in fifty ended in another state."}, "notes": ["A learned potential took the relaxation's first steps, and DFT finished it. No distortion of lower symmetry was looked for, except any that an order of spins or orbitals brings, so the crystal may be unstable against one.", "The hull is built from a list of measured and predicted phases of these elements, in the same method. Most of those were relaxed by a learned potential and then loosely by DFT, which in a few left the potential's cell as it was.", "A label such as Na1 counts that element's sites, in the structure's order.", "Our list of phases has no other structure of this formula, so none was compared.", "The gap in r²SCAN is typically 20 to 30% too narrow, by our tests."], "values": {"formation_energy_eV_per_atom": -2.81, "energy_above_hull_meV_per_atom": 0, "cohesive_energy_eV_per_atom": 5.32, "band_gap_eV": 6.06, "gap_is_direct": true, "least_direct_gap_eV": 6.06, "density_g_per_cm3": 3.57, "volume_Å3_per_atom": 11.56, "magnetic_order": "none", "dimensions_of_bonding": 3, "is_polar": false, "nearest_neighbours_Å": {"P–O": 1.52, "Mg–O": 2.01, "Na–O": 2.27, "Sr–O": 2.56}, "neighbours": {"Na1 and Na2": "9 O at 2.27 to 2.95 Å [1 more O at 3.19 to 3.20 Å]", "Sr": "10 O at 2.56 to 2.95 Å", "Mg1 and Mg2": "6 O at 2.01 to 2.11 Å [MgO₆ octahedron, angles 85 to 95°]", "P1 and P2": "4 O at 1.52 to 1.55 Å", "O1 and O8": "1 P at 1.55 Å, 1 Mg at 2.07 to 2.11 Å, 3 Na at 2.52 to 2.73 Å and 1 Sr at 2.72 to 2.76 Å", "O2 and O7": "1 P at 1.54 Å, 1 Mg at 2.01 to 2.04 Å, 3 Na (1 at 2.41 and 2 at 2.76 to 2.95 Å) and 1 Sr at 2.69 to 2.72 Å", "O3": "1 P at 1.55 Å, 1 Mg at 2.07 Å, 1 Sr at 2.56 Å and 2 Na at 2.60 and 2.69 Å", "O4 and O5": "1 P at 1.52 Å, 1 Na at 2.27 to 2.28 Å and 2 Sr at 2.65 to 2.95 Å", "O6": "1 P at 1.55 Å, 1 Mg at 2.08 Å, 2 Na at 2.47 and 2.78 Å and 1 Sr at 2.56 Å"}, "shortest_distances_of_other_pairs_Å": {"Na–P": 2.98, "Na–Mg": 3.16, "Sr–P": 3.26, "Sr–Mg": 3.38, "Na–Sr": 3.56, "Na–Na": 3.7}, "lowest_mixture_of_other_formulas": [{"formula": "NaMgPO4", "space_group": "P2_12_12_1", "share_of_atoms": 0.5, "formation_energy_eV_per_atom": -2.704, "structure_is_from": "the Materials Project"}, {"formula": "NaSrPO4", "space_group": "P2_1/c", "share_of_atoms": 0.5, "formation_energy_eV_per_atom": -2.864, "structure_is_by_analogy": true}], "energy_above_that_mixture_meV_per_atom": -26}, "measured": ["Measured: volume 11.61 Å³/atom (diffraction)."], "structure": {"cell": {"a": 13.449, "b": 5.253, "c": 9.163, "beta": 90}, "sites": [["Na", "4e", 0.0884, 0.0115, 0.6546], ["Na", "4e", 0.4117, 0.514, 0.8231], ["Sr", "4e", 0.2503, 0.0413, 0.9684], ["Mg", "2a", 0, 0, 0], ["Mg", "2b", 0.5, 0, 0], ["P", "4e", 0.133, 0.522, 0.8223], ["P", "4e", 0.3673, 0.5101, 0.1557], ["O", "4e", 0.0805, 0.2008, 0.4023], ["O", "4e", 0.0879, 0.7268, 0.3791], ["O", "4e", 0.111, 0.503, 0.6572], ["O", "4e", 0.244, 0.5163, 0.8541], ["O", "4e", 0.2569, 0.0379, 0.6795], ["O", "4e", 0.3877, 0.7276, 0.5855], ["O", "4e", 0.4119, 0.1985, 0.5565], ["O", "4e", 0.4216, 0.5026, 0.305]], "relaxed_in": "r²SCAN", "before_relaxation": {"source": "a calculated one from the Materials Project", "space_group": "P2_1/c", "cell": {"a": 13.408, "b": 5.248, "c": 9.152, "beta": 90.04}, "sites": [["Na", "4e", 0.0877, 0.0116, 0.6553], ["Na", "4e", 0.4123, 0.5138, 0.8237], ["Sr", "4e", 0.2502, 0.039, 0.969], ["Mg", "2a", 0, 0, 0], ["Mg", "2b", 0.5, 0, 0], ["P", "4e", 0.1332, 0.5201, 0.8224], ["P", "4e", 0.3671, 0.5101, 0.1559], ["O", "4e", 0.081, 0.2034, 0.4019], ["O", "4e", 0.088, 0.73, 0.3804], ["O", "4e", 0.1105, 0.5026, 0.6577], ["O", "4e", 0.2445, 0.5144, 0.8531], ["O", "4e", 0.2562, 0.035, 0.6787], ["O", "4e", 0.3885, 0.7288, 0.5856], ["O", "4e", 0.4116, 0.1996, 0.5577], ["O", "4e", 0.421, 0.5023, 0.3054]]}}, "notes_on_the_results": {"notes": ["Through its 9 O, Na1 shares faces with 1 Na, 2 Sr and 2 Mg, edges with 2 Na, 1 Sr, 1 Mg and 4 P, and corners with 6 Na, 2 Sr and 1 P. Through its 9 O, Na2 shares faces with 2 Na, 2 Sr and 2 Mg, edges with 1 Na, 1 Sr, 1 Mg and 4 P, and corners with 6 Na, 2 Sr and 1 P. Through its 10 O, Sr shares faces with 4 Na and 2 Mg, edges with 2 Na and 4 P, and corners with 4 Na, 4 Sr and 2 P. Through its 6 O, each Mg shares faces with 4 Na and 2 Sr, edges with 2 Na, and corners with 6 P. Through its 4 O, each P shares edges with 4 Na and 2 Sr, and corners with 1 Na, 1 Sr and 3 Mg.", "The formation energy is relative to bcc Na, fcc Sr (ferromagnetic in r²SCAN, unlike the real metal; the moments lower that metal by about 8 meV per Sr atom), hcp Mg, black P (measured enthalpies usually start from red P or else from white P, which lies higher) and O₂ molecules.", "The relaxed crystal is itself among the listed phases, one from the Materials Project, and the Materials Project or the COD lists a sample in its space group.", "No moments survive from a start with parallel spins.", "The band gap is direct, at Γ."]}, "run_times": {"relaxation_and_ground_state": ["The learned potential PET-MAD, first guess at the structure, which DFT may not use (56 atoms): 20 s on 4 vCPUs (AMD EPYC).", "r²SCAN single point, 2 runs (56 atoms): 16 s (60 k-points) and 20 s (16 k-points, spin-polarised) on 16 vCPUs (AMD EPYC).", "r²SCAN relaxation (56 atoms, 16 k-points, 5 steps): 26 s on 16 vCPUs (Intel Xeon).", "r²SCAN single point with band energies, 2 runs (56 atoms, 16 k-points): 14 s (bands at 15 k-points) and 32 s (bands at 59 k-points) on 16 vCPUs (AMD EPYC).", "Together these used 30 vCPU-minutes."]}}